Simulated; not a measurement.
{"formula": "Li3Ca2IrO6", "space_group": "C2/m", "property": "band gap", "method": {"name": "HSE06, without phonons or spin–orbit coupling", "program": "dft", "known_error": "In our one test on a magnet of a 4d or 5d metal HSE06's gap was about 2 eV wider than the measured one, and in 44 magnetic insulators of 3d metals it missed by 0.7 eV on average."}, "notes": ["The least direct gap is taken within one spin.", "HSE06's band edges were sought on its k-mesh, at points where the ground state's bands lie at or near their edges, and where its own levels pointed to a narrower gap. So a place that symmetry doesn't fix is usually taken from those bands, and is only rough.", "Spin–orbit coupling, which is left out, may change this gap.", "Coordinates of k are in the reciprocal axes of the conventional cell.", "The remaining notes are on the crystal's structure and ground state.", "The magnetic orders were compared without spin–orbit coupling, which is strong on Ir, and can change which is lowest.", "r²SCAN can choose the wrong magnetic order, or give one to a crystal that really has none."], "caution": "Some of these results are doubtful; see the notes after them.", "values": {"band_gap_eV": 1.75, "gap_type": "indirect", "valence_top_at": "near k = (0.21, 0.2, 0.22)", "conduction_bottom_at": "zone-boundary point k = (0, 1, 0)", "least_direct_gap_eV": 1.82, "least_direct_gap_at": "zone-boundary point k = (0, 1, 0)", "band_gap_with_spin_orbit_eV": null}, "structure": {"cell": {"a": 5.462, "b": 9.933, "c": 5.22, "beta": 108.15}, "sites": [["Li", "2a", 0, 0, 0], ["Li", "4g", 0, 0.3769, 0], ["Ca", "4h", 0, 0.1682, 0.5], ["Ir", "2d", 0, 0.5, 0.5], ["O", "4i", 0.2676, 0, 0.7376], ["O", "8j", 0.2102, 0.3587, 0.7382]], "relaxed_in": "r²SCAN", "starting_structure": "a guess, made by putting other elements into a structure that a learned potential had relaxed, and scaling its cell"}, "ground_state": {"method": "r²SCAN", "program": "dft", "energy_above_hull_meV_per_atom": 49, "band_gap_eV": 0.47, "band_gap_with_spin_orbit_eV": 0.49, "magnetic_order": "ferromagnetic", "kind_of_order_is_decided_in_this_method": false}, "notes_on_the_results": {"notes": ["Both edges belong to the minority spin.", "HSE06 can hold up moments and open a false gap in a compound of a 4d or 5d metal that is really a metal, as many ruthenates and molybdates are.", "HSE06 with spin–orbit coupling isn't set up here for magnets. The change that the coupling makes in r²SCAN would leave a gap of 1.77 eV, but what it does to this partly filled shell there needn't hold in HSE06.", "The remaining notes are on the crystal's structure and ground state.", "The magnetic order is undecided, since an order that lay near or below parallel spins in rougher runs has no final run on this structure.", "A distortion to a lower symmetry strains the crystal by up to 0.7% and shifts atoms by up to 0.05 Å, which is averaged out in the structure that is given.", "By the formula's charges, its Ir has four 5d electrons, and in an octahedron spin–orbit coupling usually leaves such an ion with no moment (J = 0). So the real crystal may well have no moments on Ir, and no order of them. In our tests K₂OsBr₆ and Ba₂YIrO₆ kept their moments even with the coupling, though both are really non-magnetic (Warzanowski et al., doi:10.1103/PhysRevB.108.125120, 2023; and Hammerath et al., arXiv:1707.06027, 2017)."]}, "run_times": {"this_property": ["HSE06 single point with band energies (12 atoms, 4×4×4 k-mesh, bands at 7 k-points, spin-polarised): 52 s on 16 vCPUs (Intel Xeon)."]}}